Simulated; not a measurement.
{"formula": "Ti4As3", "space_group": "I-43d", "property": "optical response and colour of a metal", "method": {"name": "r²SCAN", "program": "dft", "known_error": "In our tests on 21 metals, its reflectance near 633 nm missed the measured one by 4 percentage points in the median, but by 19 to 28 in copper, TiN and AuAl₂, and in an earlier test by 38 in VN."}, "notes": ["The spectrum is that of independent particles, without local fields or spin–orbit coupling. The free electrons' damping isn't calculated, but taken as 0.1 eV. The transitions between bands are smeared by 0.1 eV, and their lifetimes, which would smooth peaks and dips, are left out.", "A reflectance is a flat surface's at normal incidence, and the colour is that of its mirror reflection in daylight. They and ε are means over polarisations. The film is free-standing and has that mean ε, and the sunlight is AM1.5G. The sphere is far smaller than the wavelength, and a value for a range is a mean over photon energy. The dip is the lowest clear local minimum from 390 to 750 nm, and its place is only rough.", "The lowest plasmon is taken as the first energy at which ε₁ rises through zero with an ε₂ under 2, or under 5 if that zero is sharp. The strongest peak of energy loss can lie far higher. Over 8 eV ε₁ often grazes zero, so the plasmon can be many eV wide, and another zero could have counted. Its energy hasn't been tested against measurement."], "structure": {"cell": {"a": 7.662}, "sites": [["Ti", "16c", 0.0751, 0.0751, 0.0751], ["As", "12a", 0.375, 0, 0.25]], "relaxed_in": "r²SCAN", "starting_structure": "a calculated one from the Materials Project"}, "values": {"unscreened_plasma_energy_of_free_electrons_eV": 2.58, "lowest_plasmon_eV": 19.95, "interband_onset_eV": null, "reflectance_percent": {"450 nm": 42, "550 nm": 42, "633 nm": 52, "650 nm": 54}, "permittivity_at_633_nm": {"ε1": -2.9, "ε2": 14}, "dip_in_reflectance": {"wavelength_nm": 410, "reflectance_percent": 38}, "interband_ε2": {"0.5 eV": 61, "0.75 eV": 52, "1 eV": 36, "1.25 eV": 32, "1.5 eV": 28, "2 eV": 13, "3 eV": 11, "5 eV": 10}, "plasmonic_quality_−ε1/ε2_at_633_nm": 0.21, "colour_CIELAB": {"L*": 72, "a*": 6, "b*": 3, "C*": 7}, "sunlight_absorbed_by_an_opaque_piece_percent": 45, "daylight_through_a_10_nm_film_percent": 36, "absorption_of_a_small_sphere_in_water_um2_per_um3": {"400 to 700 nm": 17, "700 to 1350 nm": 5.2}, "mean_interband_ε2_from_800_to_2500_nm": 41}, "ground_state": {"method": "r²SCAN", "program": "dft", "energy_above_hull_meV_per_atom": 39, "magnetic_order": "none"}, "notes_on_the_results": {"notes": ["The mean ε₁ first rises through zero at 2.13 eV, but with an ε₂ of 12 that is too damped to count as a plasmon. The lowest zero that is sharp, or has little loss, is the plasmon at 19.95 eV.", "Up to 8 eV, the mean ε₂ of the transitions between bands has a local peak of 13 at 4.4 eV. It is already over 1 at 0.3 eV, the lowest energy that is looked at, so no onset is given. A clear window, in which it stays under 1 just above the plasmon, is looked for only where the plasmon lies under 5 eV.", "The absorption of a small sphere of it in water has no strong, clear peak between 0.5 and 5 eV, but rises to 47 μm² per μm³ by 5 eV. The sphere's plasmon needs ε₁ near −3.5 and a small ε₂."]}, "run_times": {"this_property": ["r²SCAN single point with independent-particle optics (14 atoms, 7×7×7 k-mesh, 108 empty bands): 12 min on 4 vCPUs (AMD EPYC)."]}}